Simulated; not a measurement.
{"formula": "AgF2", "space_group": "Pbca", "property": "Bader charges", "method": {"name": "r²SCAN, with Bader's analysis of the density", "program": "our DFT code", "known_error": "In our tests on over 100 crystals, our DFT code's and VASP's mean charges of an element differed by 0.01 e in the median, and by about 0.3 e at most, in perchlorates, where our DFT code's match a calculation with all the electrons."}, "notes": ["A Bader charge is not an oxidation state: in a salt it's usually smaller, and in an alloy it also counts how the atoms share the space.", "Our own script averages the atoms' charges, and gives any maximum of the density on a bond between two like atoms of a non-metal or metalloid to those atoms.", "The remaining notes are on the crystal's structure and ground state.", "r²SCAN can choose the wrong magnetic order, or give one to a crystal that really has none."], "caution": "The crystal's structure or ground state is in some doubt; see the notes after the results.", "structure": {"cell": {"a": 5.145, "b": 5.622, "c": 5.782}, "sites": [["Ag", "4a", 0, 0, 0], ["F", "8c", 0.1872, 0.1978, 0.37]], "relaxed_in": "r²SCAN", "starting_structure": "a measured one from the Crystallography Open Database"}, "values": {"mean_charges_e": {"Ag": 1.28, "F": -0.64}, "mean_basin_volumes_Å3": {"Ag": 15.4, "F": 13.2}}, "ground_state": {"method": "r²SCAN", "program": "our DFT code", "energy_above_hull_meV_per_atom": 0, "magnetic_order": "antiferromagnetic"}, "notes_on_the_results": {"notes": ["The remaining notes are on the crystal's structure and ground state.", "Without a U, the gap in r²SCAN of a compound with moments on an open d shell can be several times too narrow."]}, "run_times": {"this_property": ["Our DFT code, r²SCAN single point with Bader charges (12 atoms, 240 k-points, spin-polarised): 30 s on 16 vCPUs (AMD EPYC)."]}}